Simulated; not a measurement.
{"formula": "C7H9Cl4Hg2NO", "space_group": "P-1", "property": "surface energy and band edges", "of": {"face": "(1 0 0)", "termination": "H2Cl, with CCl at 0.61 Å, H at 0.84 Å, C at 0.94 Å, C at 1.03 Å, N at 1.19 Å and Hg2C3H3 at 1.48 Å beneath it as cut"}, "method": {"name": "r²SCAN+rVV10 on a slab, with HSE06 for the band edges that are marked so", "program": "dft", "known_error": "In our tests on ten faces, ionisation energies were on average 0.4 eV off in HSE06 and 0.8 in r²SCAN, and up to 1.1 and 1.7 too low (MgO), and seven faces' affinities 0.3 and 0.4 eV off on average, and up to 0.9 and 1.2; the surface energy is untested."}, "notes": ["The band edges are the crystal's own, and leave out the face's states in the gap.", "Layers, chains or molecules can stay where the learned potential left them, with forces under the limit, so the outer atoms' moves are unsure.", "The cut breaks 4.5 Hg–Cl (2.82 to 2.93 Å) bonds per nm², for the two new faces together.", "The slab is bare and stoichiometric. A learned potential (PET-OMat) chose its cut and starting positions, from which r²SCAN+rVV10 relaxed it, with its middle held. A reconstruction may have been missed.", "The values leave out spin–orbit coupling.", "The remaining notes are on the crystal's structure and ground state.", "The gap in r²SCAN+rVV10 is typically 20 to 30% too narrow, by our tests."], "values": {"surface_energy_J_per_m2": 0.18, "ionisation_energy_eV": 7.23, "electron_affinity_eV": 3.95, "ionisation_energy_hse06_eV": 7.73, "electron_affinity_hse06_eV": 3.6, "gap_at_face_eV": 2.98, "filled_surface_states_above_valence_top_eV": 0.29, "tensile_surface_stress_averaged_over_directions_N_per_m": 0.0, "outer_atoms_move_out_from_slab_middle_A": {"Cl": 0.27, "H": {"least": -0.11, "greatest": 0.02}}}, "structure": {"cell": {"a": 7.367, "b": 9.484, "c": 9.542, "alpha": 77.06, "beta": 78.83, "gamma": 87.79}, "sites": [["N", "2i", 0.2197, 0.1885, 0.0246], ["H", "2i", 0.0562, -0.0098, 0.3533], ["H", "2i", 0.0622, 0.1815, 0.2965], ["H", "2i", 0.1721, 0.8368, 0.1847], ["H", "2i", 0.2529, 0.8167, 0.9243], ["H", "2i", 0.2873, 0.2806, 0.8039], ["H", "2i", 0.3044, 0.0455, 0.7283], ["H", "2i", 0.279, 0.0979, 0.4628], ["H", "2i", 0.3885, 0.9812, 0.35], ["H", "2i", 0.5165, 0.7516, 0.6744], ["Hg", "2i", 0.2312, 0.5158, 0.5508], ["Hg", "2i", 0.2564, 0.3931, 0.0773], ["C", "2i", 0.1411, 0.0826, 0.2877], ["C", "2i", 0.1855, 0.0679, 0.1322], ["C", "2i", 0.1982, 0.9327, 0.0971], ["C", "2i", 0.2423, 0.9218, 0.9521], ["C", "2i", 0.2617, 0.1793, 0.8836], ["C", "2i", 0.2723, 0.0479, 0.8433], ["C", "2i", 0.3167, 0.0844, 0.3501], ["O", "2i", 0.4331, 0.2001, 0.2617], ["Cl", "2i", 0.0487, 0.307, 0.5583], ["Cl", "2i", 0.1394, 0.5649, 0.8192], ["Cl", "2i", 0.3667, 0.5805, 0.1622], ["Cl", "2i", 0.465, 0.7026, 0.4661]], "relaxed_in": "r²SCAN+rVV10", "starting_structure": "a measured one from the Crystallography Open Database", "slab": {"atoms": 144, "thickness_A": 21.7, "surface_cell": {"a": 9.48, "b": 9.54, "gamma": 77.1}}}, "ground_state": {"method": "r²SCAN+rVV10", "program": "dft", "energy_above_hull_meV_per_atom": 179, "magnetic_order": "none"}, "notes_on_the_results": {"notes": ["Another cut of this face gives 0.19 J/m²."]}, "run_times": {"this_property": ["The learned potential PET-OMat, first guess at the structure, which DFT may not use (48 atoms): 13 s on 4 vCPUs (Intel Xeon).", "The learned potential PET-OMat, screening and relaxations of candidate slabs, 4 runs: from 3.8 min (at most 128 atoms, 1 face) to 25 min (at most 128 atoms, 10 faces) on 16 vCPUs, summing to 42 min.", "r²SCAN+rVV10 relaxation in a fixed cell, 10 runs (cell with vacuum): from 92 s (96 atoms, 4 k-points, 18 steps) to 11 min (240 atoms, 4 k-points, 23 steps) on 16 vCPUs, summing to 36 min.", "r²SCAN+rVV10 single point, 18 runs: from 9 s (48 atoms, 20 k-points) to 91 s (240 atoms, 4 k-points, cell with vacuum) on 16 vCPUs, summing to 9.9 min.", "r²SCAN+rVV10 single point with band energies, 7 runs: from 8 s (48 atoms, 12 k-points, bands at 1 k-point) to 6.8 min (240 atoms, 4 k-points, bands at 14 k-points, cell with vacuum) on 16 vCPUs, summing to 13 min.", "HSE06 single point with band energies (48 atoms, 12 k-points, bands at 2 k-points): 69 s on 32 vCPUs (AMD EPYC).", "HSE06 single point, 5 runs (cell with vacuum): from 91 s to 2.7 min (both of those: 96 atoms, 4 k-points) on 16 vCPUs, summing to 9.7 min.", "Together these used 30 vCPU-hours.", "These runs were for 5 cuts of its faces together."]}}